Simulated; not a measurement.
{"formula": "YCo3B2", "space_group": "P6/mmm", "property": "orbital make-up of the electronic states", "method": {"name": "r²SCAN, with Löwdin's projections of the states", "program": "our DFT code", "known_error": "In our tests on 61 crystals, our DFT code and VASP agreed within 0.05 eV on a centre and 1 point on a share nine times in ten, but another choice of orbitals often changes a share by 10 to 60% of itself, and typically moves a centre by 0.1 eV, or by 0.3 for an early metal's d and 0.7 for a metal's p."}, "notes": ["Our DFT code projects the states on free atoms' orbitals, made orthogonal by Löwdin's method, and our own script averages over energy, so counts and shares are approximate.", "A shell's centre is the mean energy of the middle 80% of its filled states, over all its element's atoms, and its marks are the means around their 10% and 90% points. Its count includes its share of the bonds, so a formally empty shell has one too.", "Energies are from the Fermi level, and states are counted down to −12 eV, or −17 for Y 4d and B 2p. A shell may have gaps between its marks, so its centre is a mean and needn't be a level. Weight in a distant band can pull a mark far out, and the centre too.", "Densities of states are of both spins, and are converged to about 5%, except beside narrow peaks and in dips. Those at the Fermi level are averaged over about 0.1 eV, so beside a steep edge they take in its tail.", "The rest of the states lies in shells that aren't named, such as most elements' outer s, or in no orbital, as between the atoms. Most metals' empty p shells aren't projected on, so their neighbours' counts and shares take in part of that weight.", "The d shell of Y is wide enough to take in part of the neighbours' states, so its weight in the filled states and at the Fermi level can be too high.", "The remaining notes are on the crystal's structure and ground state.", "r²SCAN puts the magnetic metals Cr, Fe and Co too low in energy beside many of their compounds, so one that has been made can seem unstable, most of all where that element is among its competing phases.", "r²SCAN can give a metal moments that are too large, or that the real one lacks, and can choose the wrong order."], "values": {"filled_shells": {"Y 4d": {"electrons_per_atom": 2.2, "centre_eV": -2.8, "lower_mark_eV": -7.4, "upper_mark_eV": -0.7}, "Co 3d": {"electrons_per_atom": 7.8, "centre_eV": -2.13, "lower_mark_eV": -4.4, "upper_mark_eV": -0.7}, "B 2p": {"electrons_per_atom": 2.6, "centre_eV": -3.89, "lower_mark_eV": -6.5, "upper_mark_eV": -1.4}}, "states_at_the_fermi_level_per_eV_per_atom": 0.32, "mean_states_per_eV_per_atom_in_ranges_from_the_fermi_level": {"−1.5 to 0 eV": 1.18, "−0.3 to 0 eV": 0.42, "0 to 0.3 eV": 0.21, "0 to 1.5 eV": 0.49}, "shares_at_the_fermi_level_percent": {"Co 3d": 62, "B 2p": 19, "Y 4d": 10, "the rest": 9}, "states_at_the_fermi_level_per_eV_per_atom_of_its_element": {"Y 4d": 0.2, "Co 3d": 0.4, "B 2p": 0.18}}, "structure": {"cell": {"a": 5.032, "c": 2.942}, "sites": [["Y", "1a", 0, 0, 0], ["Co", "3g", 0.5, 0, 0.5], ["B", "2c", "1/3", "2/3", 0]], "relaxed_in": "r²SCAN", "starting_structure": "a measured one from the Crystallography Open Database"}, "ground_state": {"method": "r²SCAN", "program": "our DFT code", "energy_above_hull_meV_per_atom": 34, "magnetic_order": "antiferromagnetic"}, "notes_on_the_results": {"notes": ["Within 1.5 eV of the Fermi level the density of states, per eV and atom and averaged over about 0.1 eV, is highest (1.97) at −1.40 eV. It stays above half of that from −1.88 to −0.68 eV. Within 1.5 eV of the Fermi level it is lowest (0.16) at +0.25 eV."]}, "run_times": {"this_property": ["Our DFT code, r²SCAN single point with density of states (12 atoms, 336 k-points, 2,288-point k-mesh for the density of states, spin-polarised): 59 s on 16 vCPUs (AMD EPYC)."]}}